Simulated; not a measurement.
{"material": "Cd(0001) on LaPO₄(010) (monazite structure)", "family": "metal films on oxides and halides", "design": {"metal": "Cd(0001)", "substrate": "LaPO4(010)"}, "interface": "Cd(0001) on LaPO₄(010) (monazite structure)", "metal_structure": "hcp", "model": "A clean film on a clean face, at 0 K. It is strained to a common cell with at least six of its atoms to a layer, and never to a smaller one or a multiple of that, even where the two lattices match, so it usually meets the face at many different sites. The work of adhesion is the work to part them, or twice the metal's surface energy if that is less. The contact angle follows from it by the Young–Dupré equation.", "method": "r²SCAN+rVV10 with PAW at 450 eV, in the DFT code. The learned potential PET-MAD searched for the face's reconstruction and the film's placing, and DFT relaxed the lowest that it found, with the ceramic's lower half held and the film's outer layers rigid. There is no dipole correction. Each material's crystal and surface energy, and an insulator's band edges, were calculated once beforehand, and aren't among this design's timed runs.", "check_against_measurements": {"summary": "The work of adhesion was compared with published wetting, mostly read at second hand (Harding 1970, Ogino 1973, Li 1992, Gladkikh 2015, and others). Nearly all is of liquid drops, whose works were divided by 0.78, the median ratio of the liquids' measured tensions to the calculated surface energies. On 46 pairs, changes were 0.73 J/m² off, against 0.84 for predicting none, but changes of substrate alone were no better than predicting none, and Fe, Co and Ni on silica came out about 1 J/m² too low. So the least change is supported only for a change of metal. A single contact angle, fitted to all pairs, does better, at 0.60. Pairs that reacted in the laboratory were left out, though some are allowed here, such as Ti on MgO. The angle was not scored, and the height and the barrier are unchecked. Three pairs that were found later, on Y₂O₃ and BaTiO₃, were missed by 0.4 to 0.6 J/m², and leave those figures nearly as they are. Only 16 of the listed crystals were compared, so the rest are unchecked, as are films of Sb, Bi and compounds.", "properties": {"work of adhesion": {"bar": "missed, with an error in a change of 0.73 J/m² where at most 0.45 was allowed, and 73% of signs right where 80% were needed", "least_change_taken_as_resolved": "0.8 J/m²"}}, "failed": {"a work of adhesion's change between two substrates": "an error in a change of 0.68 J/m², against a bar of 0.45 and 0.60 for predicting no change"}}, "work_of_adhesion_J_per_m2": 0.41, "work_to_part_J_per_m2": 0.41, "work_to_part_before_sides_relax_J_per_m2": 0.45, "work_to_part_by_PET_MAD_J_per_m2": 0.14, "given_back_as_sides_relax_J_per_m2": {"film": 0.02, "ceramic": 0.02}, "contact_angle_degrees": 97, "metal_surface_energy_J_per_m2": 0.46, "ceramic_surface_energy_mean_of_both_faces_J_per_m2": 0.8, "first_layer_above_highest_ceramic_atom_angstrom": 2.41, "first_layer_to_nearest_ceramic_atom": {"Cd–O": {"least_angstrom": 2.5, "mean_angstrom": 3.36, "film_atoms": 11, "film_atoms_near_the_least": 3, "near_means_within_angstrom": 0.35}, "Cd–La": {"least_angstrom": 3.69, "mean_angstrom": 4.28, "film_atoms": 11, "film_atoms_near_the_least": 4, "near_means_within_angstrom": 0.35}, "Cd–P": {"least_angstrom": 3.52, "mean_angstrom": 4.25, "film_atoms": 11, "film_atoms_near_the_least": 3, "near_means_within_angstrom": 0.35}}, "in_the_top_angstrom_of_a_cell_of_the_bare_face": "2 O and 1 P", "area_angstrom2": 86.2, "film_principal_strains": [0.0539, -0.0254], "angle_as_laid_between_film_shortest_in_plane_bond_and_face_shortest_repeat_degrees": 24.6, "k_mesh": [3, 3, 1], "electron_barrier_with_HSE06_edges_eV": 3.12, "ceramic_HSE06_gap_on_its_mesh_eV": 7.56, "barrier_range_over_the_middle_atoms_eV": 0.27, "barrier_definition": "The bulk's HSE06 conduction edge, lined up on the electrostatic potential at the slab's middle atoms, less the slab's r²SCAN+rVV10 Fermi level. The range is the span of those atoms' line-ups. That span is between single sites of a thin, relaxed slab, and isn't the mean's error. In 173 test designs the innermost atoms alone moved the mean by at most about 0.25 eV.", "bulk_HSE06_and_r2SCAN_edges_seconds_on_16_CPUs": 391, "crystals": ["LaPO₄ is indexed in P21/c, with a = 6.492 Å, b = 7.067 Å, c = 8.277 Å, β = 126.6°, as DFT relaxed it. It started from the Crystallography Open Database's entry 9001647, which PET-MAD relaxed first."], "structure_relaxed_by_PET_MAD": {"cell_angstrom": [[-8.277, 0.0, 0.0], [-0.528, -10.419, 0.0], [0.0, 0.0, 35.943]], "elements": ["O", "O", "O", "O", "La", "La", "P", "P", "O", "O", "O", "O", "O", "O", "O", "O", "P", "P", "La", "La", "O", "O", "O", "O", "O", "O", "O", "O", "La", "La", "P", "P", "O", "O", "O", "O", "O", "O", "O", "O", "P", "P", "La", "La", "O", "O", "O", "O", "O", "O", "O", "O", "La", "La", "P", "P", "O", "O", "O", "O", "O", "O", "O", "O", "P", "P", "La", "La", "O", "O", "O", "O", "O", "O", "O", "O", "La", "La", "P", "P", "O", "O", "O", "O", "O", "O", "O", "O", "P", "P", "La", "La", "O", "O", "O", "O", "Cd", "Cd", "Cd", "Cd", "Cd", "Cd", "Cd", "Cd", "Cd", "Cd", "Cd", "Cd", "Cd", "Cd", "Cd", "Cd", "Cd", "Cd", "Cd", "Cd", "Cd", "Cd", "Cd", "Cd", "Cd", "Cd", "Cd", "Cd", "Cd", "Cd", "Cd", "Cd", "Cd", "Cd", "Cd", "Cd", "Cd", "Cd", "Cd", "Cd", "Cd", "Cd", "Cd", "Cd"], "positions_angstrom": [[-5.61, -0.474, 5.5], [-1.736, -5.684, 5.5], [-3.218, -1.29, 6.146], [-7.62, -6.499, 6.146], [-7.26, -9.073, 6.584], [-2.857, -3.864, 6.584], [-4.724, -1.242, 6.48], [-0.849, -6.452, 6.48], [-0.38, -0.24, 6.805], [-4.782, -5.45, 6.805], [-5.141, -2.728, 6.654], [-1.267, -7.938, 6.654], [-5.122, -8.014, 6.962], [-0.72, -2.805, 6.962], [-4.801, -0.417, 7.815], [-0.926, -5.627, 7.815], [-4.79, -6.699, 7.71], [-0.388, -1.489, 7.71], [-3.034, -9.479, 7.718], [-6.908, -4.27, 7.718], [-3.403, -6.979, 8.296], [-7.277, -1.769, 8.296], [-1.446, -1.162, 8.793], [-5.848, -6.371, 8.793], [-7.438, -9.247, 8.957], [-3.036, -4.038, 8.957], [-5.453, -3.491, 9.569], [-1.579, -8.7, 9.569], [-5.795, -0.864, 10.035], [-1.92, -6.073, 10.035], [-4.0, -3.548, 10.058], [-8.402, -8.757, 10.058], [-4.081, -9.74, 10.044], [-7.956, -4.531, 10.044], [-3.657, -2.124, 10.494], [-8.059, -7.334, 10.494], [-3.864, -7.331, 10.982], [-7.739, -2.122, 10.982], [-8.297, -9.798, 11.201], [-3.894, -4.588, 11.201], [-4.237, -8.786, 11.26], [-8.111, -3.577, 11.26], [-1.649, -0.934, 11.27], [-6.051, -6.144, 11.27], [-5.743, -8.741, 11.612], [-1.34, -3.531, 11.612], [-3.351, -9.386, 12.364], [-7.226, -4.177, 12.364], [-5.454, -1.033, 12.478], [-1.58, -6.242, 12.478], [-3.065, -1.678, 13.246], [-7.468, -6.88, 13.252], [-7.162, -9.485, 13.56], [-2.76, -4.275, 13.557], [-4.571, -1.625, 13.584], [-0.698, -6.831, 13.589], [-0.518, -0.611, 13.662], [-4.915, -5.821, 13.681], [-4.949, -3.076, 13.874], [-1.073, -8.282, 13.882], [-5.155, -8.285, 14.371], [-0.75, -3.076, 14.375], [-4.72, -0.668, 14.803], [-0.853, -5.874, 14.807], [-4.806, -6.867, 14.816], [-0.406, -1.652, 14.8], [-3.014, -9.553, 14.808], [-6.883, -4.355, 14.803], [-3.347, -6.941, 15.287], [-7.222, -1.713, 15.268], [-1.359, -1.158, 15.91], [-5.755, -6.379, 15.929], [-7.366, -9.265, 16.091], [-2.975, -4.067, 16.079], [-5.415, -3.441, 16.567], [-1.536, -8.662, 16.59], [-5.785, -0.954, 17.104], [-1.91, -6.157, 17.121], [-4.025, -3.716, 17.161], [-8.42, -8.932, 17.177], [-4.059, -9.984, 17.083], [-7.851, -4.842, 17.091], [-3.69, -2.388, 17.886], [-8.086, -7.614, 17.918], [-3.713, -7.66, 18.18], [-7.593, -2.468, 18.134], [-8.43, -10.178, 18.087], [-4.05, -4.948, 18.088], [-4.105, -9.14, 18.395], [-7.995, -3.944, 18.362], [-1.545, -1.338, 18.284], [-5.963, -6.514, 18.315], [-5.586, -9.112, 18.835], [-1.224, -3.923, 18.682], [-3.159, -9.864, 19.367], [-7.1, -4.615, 19.417], [-8.235, -11.157, 22.045], [-10.563, -13.012, 22.096], [-9.987, -15.87, 22.122], [-9.36, -18.724, 22.075], [-13.59, -12.073, 22.186], [-12.93, -14.905, 22.04], [-12.319, -17.762, 22.107], [-11.244, -10.182, 21.884], [-15.874, -14.036, 21.764], [-15.25, -16.884, 22.289], [-14.726, -19.672, 21.584], [-9.293, -9.819, 24.846], [-11.641, -11.704, 24.884], [-11.027, -14.547, 24.883], [-10.431, -17.402, 24.951], [-14.613, -10.757, 24.849], [-14.004, -13.607, 24.922], [-13.373, -16.448, 24.917], [-12.795, -19.303, 24.816], [-8.677, -12.656, 24.868], [-8.067, -15.484, 24.832], [-15.739, -18.358, 24.939], [-8.167, -11.109, 27.657], [-10.52, -13.004, 27.657], [-9.912, -15.845, 27.657], [-9.303, -18.687, 27.657], [-13.482, -12.056, 27.657], [-12.873, -14.898, 27.657], [-12.265, -17.74, 27.657], [-11.128, -10.162, 27.657], [-15.835, -13.951, 27.657], [-15.227, -16.792, 27.657], [-14.618, -19.634, 27.657], [-9.357, -9.846, 30.443], [-11.71, -11.741, 30.443], [-11.102, -14.582, 30.443], [-10.493, -17.424, 30.443], [-14.672, -10.794, 30.443], [-14.063, -13.635, 30.443], [-13.455, -16.477, 30.443], [-12.846, -19.318, 30.443], [-8.748, -12.688, 30.443], [-8.14, -15.53, 30.443], [-15.808, -18.371, 30.443]]}, "structure_relaxed_by_DFT": {"cell_angstrom": [[-8.277, 0.0, 0.0], [-0.528, -10.419, 0.0], [0.0, 0.0, 35.943]], "elements": ["O", "O", "O", "O", "La", "La", "P", "P", "O", "O", "O", "O", "O", "O", "O", "O", "P", "P", "La", "La", "O", "O", "O", "O", "O", "O", "O", "O", "La", "La", "P", "P", "O", "O", "O", "O", "O", "O", "O", "O", "P", "P", "La", "La", "O", "O", "O", "O", "O", "O", "O", "O", "La", "La", "P", "P", "O", "O", "O", "O", "O", "O", "O", "O", "P", "P", "La", "La", "O", "O", "O", "O", "O", "O", "O", "O", "La", "La", "P", "P", "O", "O", "O", "O", "O", "O", "O", "O", "P", "P", "La", "La", "O", "O", "O", "O", "Cd", "Cd", "Cd", "Cd", "Cd", "Cd", "Cd", "Cd", "Cd", "Cd", "Cd", "Cd", "Cd", "Cd", "Cd", "Cd", "Cd", "Cd", "Cd", "Cd", "Cd", "Cd", "Cd", "Cd", "Cd", "Cd", "Cd", "Cd", "Cd", "Cd", "Cd", "Cd", "Cd", "Cd", "Cd", "Cd", "Cd", "Cd", "Cd", "Cd", "Cd", "Cd", "Cd", "Cd"], "positions_angstrom": [[-5.61, -0.474, 5.5], [-1.736, -5.684, 5.5], [-3.218, -1.29, 6.146], [-7.62, -6.499, 6.146], [-7.26, -9.073, 6.584], [-2.857, -3.864, 6.584], [-4.724, -1.242, 6.48], [-0.849, -6.452, 6.48], [-0.38, -0.24, 6.805], [-4.782, -5.45, 6.805], [-5.141, -2.728, 6.654], [-1.267, -7.938, 6.654], [-5.122, -8.014, 6.962], [-0.72, -2.805, 6.962], [-4.801, -0.417, 7.815], [-0.926, -5.627, 7.815], [-4.79, -6.699, 7.71], [-0.388, -1.489, 7.71], [-3.034, -9.479, 7.718], [-6.908, -4.27, 7.718], [-3.403, -6.979, 8.296], [-7.277, -1.769, 8.296], [-1.446, -1.162, 8.793], [-5.848, -6.371, 8.793], [-7.438, -9.247, 8.957], [-3.036, -4.038, 8.957], [-5.453, -3.491, 9.569], [-1.579, -8.7, 9.569], [-5.795, -0.864, 10.035], [-1.92, -6.073, 10.035], [-4.0, -3.548, 10.058], [-8.402, -8.757, 10.058], [-4.081, -9.74, 10.044], [-7.956, -4.531, 10.044], [-3.657, -2.124, 10.494], [-8.059, -7.334, 10.494], [-3.864, -7.331, 10.982], [-7.739, -2.122, 10.982], [-8.297, -9.798, 11.201], [-3.894, -4.588, 11.201], [-4.237, -8.786, 11.26], [-8.111, -3.577, 11.26], [-1.649, -0.934, 11.27], [-6.051, -6.144, 11.27], [-5.743, -8.741, 11.612], [-1.34, -3.531, 11.612], [-3.351, -9.386, 12.364], [-7.226, -4.177, 12.364], [-5.454, -1.033, 12.478], [-1.58, -6.242, 12.478], [-3.063, -1.684, 13.226], [-7.466, -6.884, 13.234], [-7.158, -9.485, 13.578], [-2.754, -4.274, 13.575], [-4.566, -1.63, 13.581], [-0.694, -6.835, 13.586], [-0.528, -0.615, 13.638], [-4.922, -5.823, 13.658], [-4.941, -3.083, 13.868], [-1.065, -8.29, 13.874], [-5.158, -8.285, 14.364], [-0.751, -3.077, 14.372], [-4.716, -0.671, 14.793], [-0.851, -5.876, 14.798], [-4.811, -6.863, 14.805], [-0.409, -1.647, 14.789], [-3.008, -9.543, 14.804], [-6.875, -4.345, 14.8], [-3.346, -6.926, 15.266], [-7.218, -1.692, 15.241], [-1.355, -1.146, 15.9], [-5.755, -6.368, 15.916], [-7.377, -9.246, 16.059], [-2.983, -4.054, 16.053], [-5.418, -3.423, 16.56], [-1.543, -8.64, 16.582], [-5.79, -0.934, 17.108], [-1.917, -6.142, 17.128], [-4.025, -3.697, 17.141], [-8.422, -8.913, 17.154], [-4.08, -9.95, 17.008], [-7.862, -4.824, 17.029], [-3.683, -2.366, 17.857], [-8.08, -7.594, 17.89], [-3.727, -7.635, 18.13], [-7.601, -2.445, 18.061], [-8.415, -10.157, 18.064], [-4.035, -4.924, 18.073], [-4.102, -9.122, 18.323], [-7.984, -3.924, 18.292], [-1.538, -1.341, 18.311], [-5.961, -6.508, 18.34], [-5.58, -9.123, 18.78], [-1.208, -3.92, 18.639], [-3.137, -9.836, 19.274], [-7.07, -4.575, 19.337], [-8.313, -11.152, 21.689], [-10.634, -13.039, 21.836], [-10.036, -15.887, 21.814], [-9.428, -18.725, 21.729], [-13.638, -12.093, 21.754], [-12.978, -14.919, 21.73], [-12.386, -17.761, 21.836], [-11.318, -10.185, 21.75], [-15.933, -14.018, 21.688], [-15.32, -16.882, 21.985], [-14.796, -19.684, 21.404], [-9.276, -9.854, 24.48], [-11.634, -11.738, 24.52], [-11.031, -14.584, 24.523], [-10.416, -17.439, 24.55], [-14.6, -10.797, 24.483], [-13.989, -13.633, 24.51], [-13.369, -16.475, 24.536], [-12.789, -19.326, 24.498], [-8.663, -12.683, 24.502], [-8.069, -15.527, 24.498], [-15.732, -18.401, 24.563], [-8.156, -11.126, 27.201], [-10.509, -13.02, 27.201], [-9.9, -15.862, 27.201], [-9.292, -18.704, 27.201], [-13.471, -12.073, 27.201], [-12.862, -14.915, 27.201], [-12.254, -17.756, 27.201], [-11.117, -10.179, 27.201], [-15.824, -13.968, 27.201], [-15.216, -16.809, 27.201], [-14.607, -19.651, 27.201], [-9.346, -9.863, 29.986], [-11.699, -11.758, 29.986], [-11.091, -14.599, 29.986], [-10.482, -17.441, 29.986], [-14.661, -10.81, 29.986], [-14.052, -13.652, 29.986], [-13.444, -16.493, 29.986], [-12.836, -19.335, 29.986], [-8.737, -12.705, 29.986], [-8.129, -15.546, 29.986], [-15.797, -18.388, 29.986]]}, "run_times": ["search of a film's placings with PET-MAD (140 atoms): 159 s on 16 vCPUs (AMD EPYC).", "r²SCAN+rVV10 relaxation of a slab, 5 runs (44 to 140 atoms): 113 to 1,082 s each on 16 vCPUs (AMD EPYC, Intel Xeon).", "r²SCAN+rVV10 levels of a slab (140 atoms): 128 s on 16 vCPUs (AMD EPYC)."]}